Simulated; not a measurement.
{"formula": "Li3NbO4", "space_group": "C2/m", "property": "band gap", "method": {"name": "HSE06, without phonons or spin–orbit coupling, but for the values that name the coupling", "program": "dft", "known_error": "In our tests on 25 oxides of early transition metals to which it gave 2 to 4 eV, HSE06 missed the measured gap, mostly an edge of absorption, by 0.4 eV on average, and was usually too wide."}, "notes": ["Coordinates of k are in the reciprocal axes of the conventional cell."], "values": {"band_gap_eV": 3.85, "gap_type": "indirect", "valence_top_at": "zone-boundary point k = (1, 0, −0.5)", "conduction_bottom_at": "zone-boundary point k = (1, 0, 0)", "least_direct_gap_eV": 3.92, "least_direct_gap_at": "zone-boundary point k = (1, 0, −0.5)", "band_gap_with_spin_orbit_eV": 3.85}, "structure": {"cell": {"a": 9.81, "b": 3.047, "c": 5.094, "beta": 102.53}, "sites": [["Li", "2a", 0, 0, 0], ["Li", "4i", 0.2489, 0, 0.7881], ["Nb", "2d", 0, 0.5, 0.5], ["O", "4i", 0.1124, 0, 0.3901], ["O", "4i", 0.3801, 0, 0.145]], "relaxed_in": "r²SCAN", "starting_structure": "a calculated one from the Open Quantum Materials Database"}, "ground_state": {"method": "r²SCAN", "program": "dft", "energy_above_hull_meV_per_atom": 62, "band_gap_eV": 2.86, "magnetic_order": "none"}, "notes_on_the_results": {"notes": ["Spin–orbit coupling doesn't change the gap in r²SCAN on this structure, and so is taken not to change HSE06's.", "The remaining notes are on the crystal's structure and ground state.", "The crystal lies 62 meV per atom above another structure of this formula, a measured one (COD 2009724) in space group I-43m."]}, "run_times": {"this_property": ["HSE06 single point with band energies (8 atoms, 128 k-points, bands at 2 k-points): 8 s on 16 vCPUs (AMD EPYC).", "r²SCAN+SOC single point with band energies (8 atoms, 128 k-points, with a search for the band edges over many further k-points): 7 s on 16 vCPUs (AMD EPYC).", "Together these used 4.0 vCPU-minutes.", "Of these, the runs added for a study of the band edges with spin–orbit coupling (methods run: r²SCAN+SOC) used 1.9 vCPU-minutes.", "A calculation may also rest on runs that weren't added for it."]}}